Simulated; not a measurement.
{"formula": "MoTe2", "space_group": "P-6m2", "property": "Pockels effect", "method": {"name": "r²SCAN perturbation theory for χ⁽²⁾, the Raman tensors and the Born charges, and r²SCAN+rVV10 finite displacements for the vibrations at Γ, in a clamped cell at 0 K and at low optical frequency", "program": "The DFT code, with our own scripts for combining those by Veithen, Gonze and Ghosez's formula", "known_error": "In our tests on three crystals whose gaps in r²SCAN are under 1.5 eV, CdSe's r was 0.9 times the measured one, GaAs's 1.4 times, and CuCl's had the wrong sign."}, "notes": ["r is in Voigt's notation, with x along a and z along c. Symmetry gives the entries that aren't listed, and all change sign in the inverted crystal.", "Each largest value is over all polarisations of the light and directions of the field. The field's sense, which isn't given, is the one that makes r positive, and its parts' signs follow that.", "A field E changes the refractive index n by −n³rE/2.", "The values leave out spin–orbit coupling.", "The remaining notes are on the crystal's structure and ground state.", "Without spin–orbit coupling, a narrow gap in r²SCAN+rVV10 of a compound of Sb, Te, Hg or Tl can be too wide as well as too narrow.", "With spin–orbit coupling a gap in r²SCAN+rVV10 is usually too narrow, so it needn't be nearer the real one than the gap without."], "caution": "The crystal's structure or ground state is in some doubt; see the notes after the results.", "structure": {"cell": {"a": 3.537, "c": 7.83}, "sites": [["Mo", "1a", 0, 0, 0], ["Te", "2h", "1/3", "2/3", 0.2294]], "relaxed_in": "r²SCAN+rVV10", "starting_structure": "a calculated one from the Alexandria database"}, "values": {"largest_r_pm_per_V": 0.18, "largest_n3r_pm_per_V": 12.4, "largest_n3r_over_the_permittivity_along_the_field_pm_per_V": 0.75, "of_the_largest_r": {"light_polarised": "along a", "field": "at θ = 90° from z and φ = 90° from x", "electrons_part_pm_per_V": 0.26, "ions_part_pm_per_V": -0.08, "clamped_permittivity_along_the_field": 18.3, "vibrations_that_give_most": [{"frequency_cm-1": 239, "part_pm_per_V": -0.08, "kinetic_energy": "73% on Mo and 27% on Te"}]}, "of_the_largest_n3r_over_the_permittivity": {"light_polarised": "along a", "field": "at θ = 39° from z and φ = 90° from x", "refractive_index": 4.112, "r_pm_per_V": 0.11, "electrons_part_pm_per_V": 0.16, "ions_part_pm_per_V": -0.05, "clamped_permittivity_along_the_field": 10.5, "vibrations_that_give_most": [{"frequency_cm-1": 239, "part_pm_per_V": -0.05, "kinetic_energy": "73% on Mo and 27% on Te"}]}, "r_pm_per_V": {"r22": -0.18}, "electrons_parts_pm_per_V": {"r22": -0.26}, "ions_parts_pm_per_V": {"r22": 0.08}, "refractive_indices_for_light_polarised": {"across c": 4.112, "along c": 2.28}}, "measured": ["Measured on MoTe2 (2H, P63/mmc): refractive index 4.84 (at 1550 nm, in the basal plane, spectroscopic ellipsometry).", "Measured on MoTe2 (2H, P63/mmc): refractive index 3.3 (at 1550 nm, along c, spectroscopic ellipsometry)."], "ground_state": {"method": "r²SCAN+rVV10", "program": "dft", "energy_above_hull_meV_per_atom": 34, "magnetic_order": "none"}, "notes_on_the_results": {"notes": ["The electrons' response keeps r²SCAN's own gap, which is about 1.4 eV on its k-mesh, though a mesh can miss the band edges. The cell is clamped, as above its acoustic resonances, so the part that a piezoelectric strain adds is left out.", "The product n³r is largest for about the same light and field as r.", "The remaining notes are on the crystal's structure and ground state.", "In a separate calculation of its elastic constants at 0 K, a strain lowered the structure's energy, so it came out mechanically unstable. These values are for it undistorted.", "The crystal lies 34 meV per atom above another structure of this formula, a measured one (COD 9009147) in space group P6_3/mmc."]}, "run_times": {"this_property": ["r²SCAN DFPT Raman tensors and χ⁽²⁾ with their ground state (3 atoms, 147 k-points, 1,176-point non-uniform k-mesh for the field's response in a reduced basis): 5.4 min on 16 vCPUs (AMD EPYC).", "r²SCAN+rVV10 finite-difference Γ-point phonons with their ground state (3 atoms, 324 k-points): 64 s on 4 vCPUs (AMD EPYC).", "r²SCAN DFPT permittivity and Born charges with their ground state (3 atoms, 324 k-points, further k-points of its own for the field's response): 28 s on 4 vCPUs (AMD EPYC).", "Together these used 92 vCPU-minutes."]}}